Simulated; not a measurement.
{"guest": "C", "face": "Rh(110)", "about": "C on the face and between the atoms under it. That bears on whether it gathers at the face of a growing film of Rh, or is buried in it.", "coverage": "1 C atom in the cell, or 1.6 on each nm²", "method": "Plane-wave PAW DFT in VASP 6.6.1, with its usual datasets at 450 eV. rev-vdW-DF2 made the structures, from the proposals of the learned potential PET-MAD. RPBE, BEEF-vdW and r²SCAN+rVV10 are single points on those, with all lengths scaled to each one's own lattice. The face is an ideal one, in a small cell with no other defect, and energies are electronic unless they say otherwise. The slab is Rh48, 9.3 Å thick with its lowest 12 atoms held, in a cell of 0.61 nm² by 22.9 Å. Its k-mesh is 3×3 for structures and 4×4 shifted for energies, which are extrapolated from a Gaussian smearing of 0.2 eV, and have a dipole correction. The slab's runs have no spin, and each state was tested for a magnet from one start in rev-vdW-DF2. Against rev-vdW-DF2's, lengths are +1.2% in RPBE, +1.2% in BEEF-vdW, -0.3% in r²SCAN+rVV10. A depth is measured from the surface that a ball of radius 4 Å traces as it rolls over the film's nuclei. An atom is on the face where that is negative, shallow down to 2.15 Å, and deep from there to 4.3 Å.", "search": "PET-MAD relaxed 126 starts of the atom, on the face and under it, and found 13 minima that leave the other atoms on their sites. DFT relaxed the lowest few of each zone. A zone's state is the lowest that ended there. Any structure in which whole planes of the film had slid was set aside, even if lower, since these values are for the unfaulted film. PET-MAD then tried 55 bands between near minima, and 48 pushes of the atom. A top is the highest saddle that DFT converged on the lowest route that was found between two states, and was followed down on both sides. A route may begin at any site on the face whose depth is less than −0.8 Å, since moves along the face are taken to be easier. A lower state or route may exist, and a hop this near the face needn't have the bulk's barrier.", "known_errors": ["Our check against measurements, mostly quoted ones, had only lone atoms in pure metals, with no halogen and only two on a lattice site. It added the interstitials' zero-point energies. For the deepest H's energy against the enthalpy of solution in the bulk, in 14 cases (H), rev-vdW-DF2 was off by a mean 0.11 eV (24% of their mean size), and by 21% in the changes between them, which met our mark. The first figure is 42% in RPBE, 52% in BEEF-vdW and 23% in r²SCAN+rVV10. For the face's state against the deepest, beside the enthalpy of segregation, in 15 cases (C, S, Si and H), rev-vdW-DF2 was off by a mean 0.29 eV (23% of their mean size), and by 56% in the changes between them, which missed our mark. The first figure is 25% in RPBE, 25% in BEEF-vdW and 30% in r²SCAN+rVV10. Those on a lattice site were off by 0.70 eV (50%) and 0.75 eV (79%), against measurements that we had marked beforehand as weak.", "For the barriers against measured ones, most of which are of diffusion in the bulk and were set beside the inner hop's, in 15 cases (C, H, N and O), rev-vdW-DF2 was off by a mean 0.24 eV (18% of their mean size), and by 34% in the changes between them, which missed our mark. The first figure is 17% in RPBE, 19% in BEEF-vdW and 19% in r²SCAN+rVV10.", "In random samples, the differences between a case's states and tops moved by a mean 0.01 eV (1% of their mean size) and at most 0.10 eV, in 174 cases, with two more k-points each way in rev-vdW-DF2. Lone atoms' formation energies then moved by a mean 0.01 eV (1% of their mean size) and at most 0.14 eV, in 171 cases. The Bader charges' grid wasn't tested.", "Our DFT code, a second code with its own datasets, differed on the energies between states and tops by a mean 0.02 eV (1% of their mean size) and at most 0.14 eV, in 122 cases, and in r²SCAN+rVV10 by a mean 0.02 eV (1% of their mean size) and at most 0.15 eV, in 122 cases. It didn't repeat the formation energies.", "On lattice sites, a larger slab moved those differences in rev-vdW-DF2 by a mean 0.11 eV (13% of their mean size) and at most 0.53 eV, in 18 cases, and the formation energies by a mean 0.09 eV (5% of their mean size) and at most 0.59 eV, in 20 cases.", "Between the atoms, a larger slab moved those differences in rev-vdW-DF2 by a mean 0.08 eV (4% of their mean size) and at most 0.37 eV, in 9 cases, and the formation energies by a mean 0.05 eV (4% of their mean size) and at most 0.20 eV, in 9 cases.", "With three times the starts, on the same potential, 1 of 119 states and 1 of 15 tops were new or over 0.05 eV lower."], "states": {"on the face": {"formation_energy_eV": {"from": "CH4 less 2 H2, in the gas", "rev-vdW-DF2": 1.12, "RPBE": 1.45, "BEEF-vdW": 1.29, "r²SCAN+rVV10": 1.22, "range": "0.33 eV, 26% of their mean size", "signs": "agree"}, "in_rev-vdW-DF2": {"depth_Å": -0.54, "height_over_the_clean_face's_outermost_atoms_Å": 0.17, "nearest_neighbours_Å": {"Rh": [1.93, 1.93, 2.0, 2.0]}, "bader_charge_e": -0.41, "largest_move_of_a_film_atom_Å": 0.11, "strain_energy_of_the_film_without_its_guests_on_the_structures_mesh_eV": 0.3, "wavenumbers_cm-1": "386 454 654", "it_and_its_neighbours_Å": "C 0.00 0.00 0.17; Rh 1.82 0.64 0.11; Rh -1.82 -0.64 0.11; Rh -0.47 1.33 -1.25; Rh 0.47 -1.33 -1.25"}}, "shallow": {"formation_energy_eV": {"from": "CH4 less 2 H2, in the gas", "rev-vdW-DF2": 1.72, "RPBE": 1.99, "BEEF-vdW": 1.78, "r²SCAN+rVV10": 1.89, "range": "0.27 eV, 15% of their mean size", "signs": "agree"}, "energy_over_that_on_the_face_eV": {"rev-vdW-DF2": 0.6, "RPBE": 0.54, "BEEF-vdW": 0.5, "r²SCAN+rVV10": 0.67, "range": "0.17 eV, 29% of their mean size", "signs": "agree"}, "in_rev-vdW-DF2": {"depth_Å": 0.85, "height_over_the_clean_face's_outermost_atoms_Å": -1.07, "nearest_neighbours_Å": {"Rh": [1.94, 1.94, 1.99, 1.99, 2.08, 2.08]}, "bader_charge_e": -0.48, "largest_move_of_a_film_atom_Å": 0.24, "strain_energy_of_the_film_without_its_guests_on_the_structures_mesh_eV": 0.76, "wavenumbers_cm-1": "525 535 574", "it_and_its_neighbours_Å": "C 0.00 0.00 -1.07; Rh -0.49 1.38 0.21; Rh 0.49 -1.38 0.21; Rh 1.88 0.66 -1.18; Rh -1.88 -0.66 -1.19; Rh -0.47 1.31 -2.61; Rh 0.47 -1.31 -2.61"}}, "deep": {"formation_energy_eV": {"from": "CH4 less 2 H2, in the gas", "rev-vdW-DF2": 2.12, "RPBE": 2.36, "BEEF-vdW": 2.15, "r²SCAN+rVV10": 2.32, "range": "0.24 eV, 11% of their mean size", "signs": "agree"}, "energy_over_that_on_the_face_eV": {"rev-vdW-DF2": 1.0, "RPBE": 0.9, "BEEF-vdW": 0.87, "r²SCAN+rVV10": 1.1, "range": "0.23 eV, 24% of their mean size", "signs": "agree"}, "in_rev-vdW-DF2": {"depth_Å": 3.5, "height_over_the_clean_face's_outermost_atoms_Å": -3.87, "nearest_neighbours_Å": {"Rh": [1.99, 1.99, 2.0, 2.0, 2.0, 2.0]}, "bader_charge_e": -0.5, "largest_move_of_a_film_atom_Å": 0.15, "strain_energy_of_the_film_without_its_guests_on_the_structures_mesh_eV": 0.65, "wavenumbers_cm-1": "572 580 581", "it_and_its_neighbours_Å": "C 0.00 0.00 -3.87; Rh -1.88 -0.66 -3.90; Rh 1.88 0.66 -3.90; Rh -0.47 1.33 -5.29; Rh 0.47 -1.33 -5.29; Rh -0.47 1.33 -2.46; Rh 0.47 -1.33 -2.46"}}}, "barriers": {"rates": "By transition-state theory for one atom, at kT/h over the highest in free energy of the top and the two states, with no tunnelling or count of equivalent paths. Only that atom vibrates, harmonically and as in rev-vdW-DF2, with modes under 50 cm⁻¹ raised to that. At a top it has the two modes across its own motion.", "°C": [200, 300, 400], "from the face to the shallow state": {"route": "PET-MAD's route has 3 saddles, of which DFT tried the highest 3. DFT tried the tops of 3 routes.", "inward": {"barrier_eV": {"rev-vdW-DF2": 0.89, "RPBE": 0.8, "BEEF-vdW": 0.78, "r²SCAN+rVV10": 0.9, "range": "0.12 eV, 14% of their mean size"}, "rev-vdW-DF2_zero_point_change_to_the_top_eV": -0.02, "rev-vdW-DF2_prefactor_at_300_°C_per_s": "7.3e+12", "log10_rate_constant_per_s": {"rev-vdW-DF2": [3.6, 5.3, 6.4], "RPBE": [4.5, 6.0, 7.1], "BEEF-vdW": [4.7, 6.2, 7.2], "r²SCAN+rVV10": [3.5, 5.1, 6.3], "range": [1.2, 1.1, 0.9]}}, "outward": {"barrier_eV": {"rev-vdW-DF2": 0.29, "RPBE": 0.26, "BEEF-vdW": 0.28, "r²SCAN+rVV10": 0.23, "range": "0.06 eV, 23% of their mean size"}, "rev-vdW-DF2_zero_point_change_to_the_top_eV": -0.03, "rev-vdW-DF2_prefactor_at_300_°C_per_s": "8.9e+12", "log10_rate_constant_per_s": {"rev-vdW-DF2": [10.2, 10.7, 11.1], "RPBE": [10.4, 10.9, 11.3], "BEEF-vdW": [10.2, 10.7, 11.1], "r²SCAN+rVV10": [10.8, 11.2, 11.5], "range": [0.6, 0.5, 0.4]}}, "top_in_rev-vdW-DF2": {"depth_Å": -0.73, "height_over_the_clean_face's_outermost_atoms_Å": 0.25, "nearest_neighbours_Å": {"Rh": [1.81, 1.89, 1.91]}, "bader_charge_e": -0.34, "largest_move_of_a_film_atom_Å": 0.79, "strain_energy_of_the_film_without_its_guests_on_the_structures_mesh_eV": 1.18, "wavenumbers_cm-1": "474 636", "it_and_its_neighbours_Å": "C 0.00 0.00 0.25; Rh 1.63 -0.74 0.49; Rh -1.27 -0.14 -1.14; Rh 0.17 1.90 0.09"}, "minima_on_its_two_sides_in_rev-vdW-DF2": {"outer": {"is": "on the face", "depth_Å": -1.2, "eV_against_the_top_on_the_structures_mesh": -0.15}, "inner": {"is": "on the face", "depth_Å": -0.55, "eV_against_the_top_on_the_structures_mesh": -0.03}}}, "from the shallow state to the deep state": {"route": "PET-MAD's route has 5 saddles, of which DFT tried the highest 3. DFT tried the tops of 2 routes.", "inward": {"barrier_eV": {"rev-vdW-DF2": 1.98, "RPBE": 1.86, "BEEF-vdW": 1.86, "r²SCAN+rVV10": 2.0, "range": "0.14 eV, 7% of their mean size"}, "rev-vdW-DF2_zero_point_change_to_the_top_eV": -0.01, "rev-vdW-DF2_prefactor_at_300_°C_per_s": "6.9e+12", "log10_rate_constant_per_s": {"rev-vdW-DF2": [-8.2, -4.5, -1.9], "RPBE": [-6.9, -3.4, -1.0], "BEEF-vdW": [-6.9, -3.4, -1.0], "r²SCAN+rVV10": [-8.4, -4.7, -2.1], "range": [1.5, 1.3, 1.1]}}, "outward": {"barrier_eV": {"rev-vdW-DF2": 1.58, "RPBE": 1.5, "BEEF-vdW": 1.49, "r²SCAN+rVV10": 1.58, "range": "0.09 eV, 6% of their mean size"}, "rev-vdW-DF2_zero_point_change_to_the_top_eV": -0.01, "rev-vdW-DF2_prefactor_at_300_°C_per_s": "7.5e+12", "log10_rate_constant_per_s": {"rev-vdW-DF2": [-3.9, -0.9, 1.1], "RPBE": [-2.9, -0.1, 1.8], "BEEF-vdW": [-2.9, -0.1, 1.9], "r²SCAN+rVV10": [-3.8, -0.9, 1.2], "range": [1.0, 0.8, 0.8]}}, "top_in_rev-vdW-DF2": {"depth_Å": 2.86, "height_over_the_clean_face's_outermost_atoms_Å": -3.25, "nearest_neighbours_Å": {"Rh": [1.82, 1.86, 1.87, 2.23]}, "bader_charge_e": -0.38, "largest_move_of_a_film_atom_Å": 0.54, "strain_energy_of_the_film_without_its_guests_on_the_structures_mesh_eV": 1.45, "wavenumbers_cm-1": "658 844", "it_and_its_neighbours_Å": "C 0.00 0.00 -3.25; Rh 1.46 0.55 -2.30; Rh -0.31 -1.68 -4.00; Rh -1.30 1.12 -3.98; Rh 1.04 0.38 -5.19"}, "minima_on_its_two_sides_in_rev-vdW-DF2": {"outer": {"is": "shallow", "depth_Å": 1.95, "eV_against_the_top_on_the_structures_mesh": -1.71}, "inner": {"is": "deep", "depth_Å": 3.42, "eV_against_the_top_on_the_structures_mesh": -0.34}}}}, "run_times": ["rev-vdW-DF2 single points on a crystal at several volumes in VASP (1 atoms): 361 s on 16 vCPUs (AMD EPYC).", "RPBE single points on a crystal at several volumes in VASP (1 atoms): 28 s on 16 vCPUs (Intel Xeon).", "BEEF-vdW single points on a crystal at several volumes in VASP (1 atoms): 242 s on 16 vCPUs (Intel Xeon).", "r²SCAN+rVV10 single points on a crystal at several volumes in VASP (1 atoms): 82 s on 16 vCPUs (AMD EPYC).", "a search with the learned potential PET-MAD, 6 runs (48 to 49 atoms): 3 to 4,035 s each on 16 vCPUs (AMD EPYC, Intel Xeon).", "rev-vdW-DF2 relaxation of a slab in VASP, with the learned potential PET-MAD choosing the steps, 9 runs (48 to 49 atoms): 724 to 1,127 s each on 16 vCPUs (AMD EPYC, Intel Xeon).", "rev-vdW-DF2 single point on a slab in VASP, with Bader's charges by critic2, 7 runs (48 to 49 atoms): 470 to 977 s each on 16 vCPUs (AMD EPYC, Intel Xeon).", "RPBE, BEEF-vdW and r²SCAN+rVV10 single points on a slab in VASP, 6 runs (48 to 49 atoms): 1,880 to 5,121 s each on 16 vCPUs (AMD EPYC, Intel Xeon).", "rev-vdW-DF2 test for spin in VASP (48 atoms): 7,636 s on 16 vCPUs (Intel Xeon).", "rev-vdW-DF2 test for spin, force constants of a guest, and single point without it in VASP, 5 runs (49 atoms): 4,510 to 14,083 s each on 16 vCPUs (AMD EPYC, Intel Xeon).", "rev-vdW-DF2 search for a saddle in VASP, with the learned potential PET-MAD choosing the steps, 9 runs (49 atoms): 909 to 2,511 s each on 16 vCPUs (AMD EPYC, Intel Xeon).", "rev-vdW-DF2 relaxations from a saddle's two sides in VASP, with the learned potential PET-MAD choosing the steps, 2 runs (49 atoms): 2,680 to 3,000 s each on 16 vCPUs (AMD EPYC, Intel Xeon).", "rev-vdW-DF2 relaxation of a molecule, and its single points in four functionals, in VASP, 2 runs (2 to 5 atoms): 132 to 153 s each on 16 vCPUs (AMD EPYC)."]}